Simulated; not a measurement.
{"formula": "Na2SO4", "space_group": "Fddd", "property": "the electronic and static permittivities, Born charges and optical vibrations at Γ", "method": {"name": "the dielectric response, starting from the crystal as relaxed in RPBE", "program": "our DFT code", "run_in": "RPBE", "as_run": ["Our DFT code calculated the response to a field and the vibrations at Γ by perturbation theory in RPBE, for the relaxed crystal."], "by_quantity": ["birefringence: RPBE, of the electrons alone, at long wavelengths; in size", "refractive index: RPBE, of the electrons alone, at long wavelengths"], "in_general": "Perturbation theory gives the electronic permittivity and, except in most magnets, the Born charges. Where it can't take the ground state's functional, another stands in. Harmonic vibrations give the ions' part. Against measurements, r²SCAN's electronic permittivity was typically 5% off (HSE06's 2%), at worst 31% high or 66% low, and the top frequency 3%. Across 120 crystals, r²SCAN's static permittivity was typically 4% off below 20, and 21% above. Our DFT code gives the electrons' response and force constants. A repeat uses VASP. Our own scripts take slopes where runs give only forces or Berry phases, impose symmetry and sum rules, find the modes, and apply Gonze and Lee's formulas."}, "notes": ["Our DFT code calculated the response to a field and the vibrations at Γ by perturbation theory in RPBE, for the relaxed crystal."], "values": {"electronic_permittivity": 2.17, "static_permittivity": 6.8, "refractive_index": 1.473, "birefringence": 0.014, "lowest_optical_vibration_at_Γ_in_cm⁻¹": 79, "highest_vibration_at_Γ_without_the_longitudinal_shift_in_cm⁻¹": 1074, "highest_vibration_at_Γ_with_the_longitudinal_shift_in_cm⁻¹": 1123}, "structure": {"origin_choice": 2, "cell": {"a": 6.059, "b": 10.226, "c": 12.743}, "sites": [["Na", "16f", 0.125, 0.4382, 0.125], ["S", "8a", 0.125, 0.125, 0.125], ["O", "32h", 0.0189, 0.2882, 0.4418]], "relaxed_in": "RPBE", "starting_structure": "a measured one from the Crystallography Open Database"}, "notes_on_the_results": {"notes": ["Electronic permittivity ε∞, with the ions held: 2.15 along a, 2.19 along b and 2.16 along c, with a mean of 2.17. Well below the gap and above the vibrations, the mean gives a refractive index of 1.473, and the birefringence is 0.014.", "Born charges in e, as means over directions: Na +1.14, S +3.05, O −1.33 (principal values −2.10, −0.99 and −0.90).", "Static permittivity, with the ions free and the cell held: 7.40 along a, 8.16 along b and 4.90 along c, with a mean of 6.82. Of the 4.65 that the ions add to the mean, 1.52 comes from the vibration at 130 cm⁻¹ (kinetic energy 56% Na and 38% O), 1.49 from that at 135 cm⁻¹ (61% Na and 31% O) and 0.42 from that at 208 cm⁻¹ (74% Na and 22% O). The polar vibrations' mean frequency, weighted by what each adds and taken over inverse squares, is 148 cm⁻¹.", "Optical vibrations at Γ, without the longitudinal shift, run from 79 to 1074 cm⁻¹, and number 39. The lowest one's kinetic energy is 58% O and 42% Na, and the highest one's 54% O and 46% S. With the field that a long polar wave brings, the highest frequency in any direction is 1123 cm⁻¹."]}, "run_times": {"this_calculation": ["Our DFT code, RPBE DFPT Γ-point phonons, permittivity and Born charges with their ground state (14 atoms, 48 k-points): 30 s on 16 vCPUs (AMD EPYC)."]}}